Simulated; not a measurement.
{"formula": "BaRuO4", "space_group": "P2_1/c", "property": "altermagnetism and spin splitting", "method": {"name": "r²SCAN", "program": "dft", "known_error": "Its classing of a given order agreed with a second analysis for all 137 antiferromagnets in our tests, so it is as sure as the calculated order and structure."}, "notes": ["In the calculated order, spins are opposed in all of the Ru–Ru pairs at 4.54 Å and in none at 4.57 Å. The real crystal's pattern can be another.", "The remaining notes are on the crystal's structure and ground state.", "r²SCAN can choose the wrong magnetic order, or give one to a crystal that really has none."], "caution": "The crystal's structure or ground state is in some doubt; see the notes after the results.", "values": {"is_altermagnet": false, "largest_spin_moment_within_a_sphere_μB": 0.79, "best_other_order_less_best_altermagnet_meV_per_magnetic_atom": -4.3}, "structure": {"cell": {"a": 7.259, "b": 7.826, "c": 9.076, "beta": 126.64}, "sites": [["Ba", "4e", 0.1707, 0.1571, 0.2771], ["Ru", "4e", 0.3102, 0.6699, 0.1965], ["O", "4e", 0.1077, 0.6602, 0.6123], ["O", "4e", 0.1973, 0.5028, 0.2508], ["O", "4e", 0.3224, 0.621, 0.0111], ["O", "4e", 0.4038, 0.2263, 0.1272]], "relaxed_in": "r²SCAN", "starting_structure": "a calculated one from the Alexandria database"}, "ground_state": {"method": "r²SCAN", "program": "dft", "energy_above_hull_meV_per_atom": 2, "magnetic_order": "antiferromagnetic"}, "notes_on_the_results": {"notes": ["It isn't an altermagnet, since a translation takes one spin's atoms to the other's, which makes the two spins' bands the same at every k-point. Of the orders that were searched, the best altermagnet lies 4.3 meV per Ru higher. That compares the best order of each sort on the structure and k-points of the search's rougher runs, and so leaves out what each gains by relaxing.", "The remaining notes are on the crystal's structure and ground state.", "Without a U, the gap in r²SCAN of a compound with moments on an open d shell can be several times too narrow.", "The ground state leaves out spin–orbit coupling, which is strong on Ru, and can change or remove the moments, and with them the order and any gap."]}}